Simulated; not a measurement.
{"formula": "CuNbF6", "space_group": "Fm-3m", "property": "elastic stiffness", "method": {"name": "r²SCAN, from the stresses under strains of about 1% with the atoms relaxed, at 0 K", "program": "dft", "known_error": "In our tests of r²SCAN on semiconductors and insulators without moments, the bulk modulus was typically 6% from the measured one (167 crystals), and the shear modulus 4%, mostly too high (57)."}, "notes": ["The constants are the independent ones, in Voigt's notation.", "The first three moduli are a polycrystal's, as Hill's means of Reuss's and Voigt's bounds, and they give the sound speeds and the Debye temperature. The hydrostatic bulk modulus is a single crystal's, in the limit of zero pressure. The minimum conductivity is Cahill's estimate of what vibrations alone would carry in the same solid fully disordered, at high temperature, and isn't the crystal's.", "An elastically stable crystal can still have unstable vibrations.", "The remaining notes are on the crystal's structure and ground state.", "r²SCAN puts Cu's and Ag's filled d levels too high, so such a compound's gap is typically 1 to 2 eV too narrow, and can close."], "structure": {"cell": {"a": 8.13}, "sites": [["Cu", "4a", 0, 0, 0], ["Nb", "4b", 0.5, 0.5, 0.5], ["F", "24e", 0.2643, 0, 0]], "relaxed_in": "r²SCAN", "starting_structure": "a calculated one from the Open Quantum Materials Database"}, "values": {"bulk_modulus_GPa": 50.4, "shear_modulus_GPa": 7.9, "young_modulus_GPa": 22.6, "poisson_ratio": 0.43, "elastically_stable": true, "elastic_constants_GPa": {"C11": 69.3, "C12": 40.9, "C44": 5.3}, "density_g_per_cm3": 3.34, "hydrostatic_bulk_modulus_GPa": 50.4, "bulk_modulus_bounds_GPa": [50.4, 50.4], "shear_modulus_bounds_GPa": [7.0, 8.9], "universal_anisotropy_index": 1.3, "bulk_over_shear_modulus": 6.35, "young_moduli_along_x_y_z_GPa": [38.9, 38.9, 38.9], "linear_compressibilities_along_x_y_z_per_TPa": [6.62, 6.62, 6.62], "longitudinal_sound_speed_km_per_s": 4.27, "transverse_sound_speed_km_per_s": 1.54, "mean_sound_speed_km_per_s": 1.75, "debye_temperature_K": 204, "minimum_lattice_thermal_conductivity_W_per_m_K": 0.62}, "ground_state": {"method": "r²SCAN", "program": "dft", "energy_above_hull_meV_per_atom": 46, "magnetic_order": "none"}, "run_times": {"this_property": ["r²SCAN relaxation in a fixed cell for the elastic constants, 2 runs (8 atoms, 7×7×7 k-mesh, 3 steps): 8 to 13 s each on 16 vCPUs (AMD EPYC).", "r²SCAN relaxation in a fixed cell for the elastic constants (8 atoms, 7×7×7 k-mesh, 1 step): 7 s on 4 vCPUs (AMD EPYC).", "Together these used 6.1 vCPU-minutes."]}}